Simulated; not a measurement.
{"film": "amorphous In₂O₃", "defect": "an added O₂ molecule", "series": "O₂ molecules in amorphous In₂O₃, from site to site", "method": "Plane-wave PAW DFT in our DFT code, at the one k-point (¼, ¼, ¼) and at the film's own fixed lattice. r²SCAN found the structures, with the middle of a smooth cutoff at 330 eV in the searches and then at 540 eV. HSE06, DD-PBE0 and HISS are single points at those structures, at 510 eV. DD-PBE0 has 1/ε∞ = 0.243 of exact exchange, by the film's calculated ε∞, and HISS is a double range-separated hybrid. An even number of electrons was relaxed without spin, and then tested for a lower magnetic state in r²SCAN, but not in the hybrids. \"HSE06, relaxed\" is no single point, but has each structure converged again in HSE06. At each charge DFT relaxed starting structures about the site. Where a first round of those gave a form of the wanted sort, with an even number of electrons, a learned potential proposed more. The lowest form of that sort was taken, which needn't be the lowest in the cell. Where hops were searched, it then settled, step by step, into any lower minimum that it reaches with its charge kept, either over less than 0.2 eV or, if that minimum is no hop away, by a way no higher than its lowest hop. The film wasn't annealed about it. The two added O stay bonded: as a molecule at 0, a superoxide at −1 and a peroxide at −2. Unlike other even forms, the molecule was relaxed with spin, as a triplet, and has to keep at least 1.4 of its spin of 2 on its own atoms. Two separate added O may lie lower, and so may the charge −4, as two oxide ions. The first starts lay within about 3.5 Å of the chosen O, and were followed wherever they relaxed to. No dispersion correction was added, which would lower a molecule's energy in the film. Its turning and rattling are treated as harmonic vibrations, which is crude in a wide void. A formation energy has the Fermi level at the same method's conduction edge, counts O from ½O₂ at rest, and has Kumagai and Oba's correction for a charge's images. A level (q/q′) is the Fermi level at which those charges' lowest forms tie. Unless they say otherwise, levels are counted from the same method's conduction edge in the perfect cell, with its atoms at rest, so a positive one is in the band. The valence edge is that cell's highest filled level, and a level under it means that the holes would rather be in the band. Two charges' forms may lie at different places, and what is calculated from both then includes the energy of that move. The edges are from a 2×2×2 mesh through Γ. Electrons that spread over more than a quarter of the atoms are the band's, and give no value. Atoms' charges and spins, lengths and harmonic wavenumbers are r²SCAN's, the last with all but the defect's own atoms held. A free energy adds the ideal gases, those atoms' modes and an O₂'s spin states, less the chosen O's three modes for each O of the film that those atoms include or replace, and no other change in the film's vibrations or edges. To see whether the glass itself had relaxed, each of r²SCAN's forms was undone and relaxed, which can miss a gain. A form one hop away wasn't, and may include one. It's the end of a hop that was recorded, and others may end lower. In, Ga and Zn count as bonded to O, F or N within 2.65, 2.35 and 2.5 Å, and to Cl within 0.35 more. Two anions are bonded within 2.1 Å, or 2.3 with Cl. A metal's count of O leaves out an added O₂. Its bond to O is broken or made if it passes that length by 0.15 Å on both sides. Coordinates are in Å from the middle of the defect's anions, or from the O that has most of a lone hole, as are a form's distances to the chosen site and to other forms. The film's change leaves out any atom that is added or taken out, with its bonds.", "film's_making": "The film is modelled by 7 cubic, periodic and stoichiometric cells of 180 atoms, with no surface and no hydrogen of their own. A learned potential cooled each from a melt, at 30 K/ps from 1,900 to 700 K, at no pressure. Most compositions were cooled more slowly, but those like this one then tend to crystallise. 5 more of this film's cells were dropped for beginning to crystallise. r²SCAN relaxed the cells to zero pressure, though a cube keeps a shear stress of about 1 GPa, and aged them: it put a vacancy (neutral, and +2) or a proton at each O, or a hydride beside each metal atom, relaxed, undid that and relaxed again, and kept any form that was over 0.04 eV lower with no O–O or metal–metal bond. A wider search can still find lower ones. A sputtered or ALD film isn't made so, and its structure may differ.", "known_errors": "At 30 sites of ten such defects in three compositions, r²SCAN's search was repeated with up to twice the starts and other random shakes. Of their 55 forms, 51 kept their energy within 0.05 eV. The other four differed by 0.3 to 0.5 eV (20 to 35% of r²SCAN's mean gap), two each way, so a search can miss a lower form. In cells four times as large, relaxed again in r²SCAN at the lower cutoff and with no new search, 55 formation energies moved by 0.13 eV, and 39 levels by 0.12 (root mean squares; both about 9% of that gap). Those of charged added O, of two holes and of two trapped electrons moved by up to 0.5. At the same structures, 16 r²SCAN levels differed in VASP by 0.04 eV, and 47 formation energies by 0.08 (root mean squares; 3 and 6% of that gap). From each method's conduction edge, 27 two-electron levels of added O, and of N, F or Cl in an O's place, lay on average 0.60 eV higher in r²SCAN than in the RPA with G₀W₀'s edge, and 0.42 higher in HSE06 (20 and 14% of G₀W₀'s gap). DD-PBE0's and HISS's differed from the RPA's by 2 and 4% of it (root mean squares).", "lab_check": "No energy or level of this defect in an amorphous film was compared with a measurement, so those and their trends with composition are unchecked. We found no sound measured energy of a peroxide of In, Ga or Zn. In crystals, the enthalpies of making Li₂O₂, SrO₂ and BaO₂ from their metals' oxides and O₂ were compared with measured ones, at 298 K and with r²SCAN's harmonic modes. HSE06's were too high by 0.29 eV for each added O (a root mean square; 49% of their size), which misses our bar of 0.2 eV, DD-PBE0's by 49%, HISS's by 41% and r²SCAN's by 27%. HSE06's changes between metals were off by 17% of the measured changes, within our bar of 50%. HSE06's gap of amorphous InGaZnO₄ is 21% under measured ones, and DD-PBE0's and HISS's are 8 to 9% over.", "cell": {"atoms": "In72 O108", "side_Å": 13.46, "film's_density_g/cm³": 6.77}, "site": "cell 3, site 151, an O that was chosen beside its cell's widest void", "cell's_gap_eV": {"r²SCAN": 0.95, "HSE06": 1.92, "DD-PBE0": 2.54, "HISS": 2.86, "HSE06, relaxed": 2.01}, "calculated_static_permittivity_in_the_correction": 15.9, "charges": [{"charge": "0", "starting_structures": "28", "it_is": "a triplet O₂ molecule", "bonds": ["O–O at 1.232 Å"], "its_anions": [{"atom": "O", "its_metals_(and_how_many_O_each_has)": "In at 2.62 Å (5 O), In at 2.64 Å (5 O)", "Bader_charge_e": -0.2, "spin": 0.75}, {"atom": "O", "its_metals_(and_how_many_O_each_has)": "none", "Bader_charge_e": -0.05, "spin": 0.92}], "from_the_chosen_site_Å": 2.38, "film's_change": {"furthest_move": "O by 0.32 Å"}, "atoms_within_3.5_Å_xyz": "O -0.10 0.59 -0.14; O 0.10 -0.59 0.14; O 1.79 -0.09 1.78; O -0.37 -1.59 -1.95; O -1.45 0.71 2.13; In 0.42 1.52 2.28; O -2.88 -0.57 -0.04; In 2.07 -1.03 -1.85; In -1.93 -1.32 1.84; O 2.49 1.00 -1.28; In 0.70 1.81 -2.32; In -2.18 -0.38 -2.20; O -1.47 1.55 -2.43; In 3.19 1.07 0.74; O 0.25 3.34 -1.00", "its_own_atoms'_wavenumbers_cm⁻¹": [1372, 284, 230, 191, 156, 115], "formation_energy_eV": {"r²SCAN": 0.91, "HSE06": 1.43, "DD-PBE0": 1.42, "HISS": 1.39, "HSE06, relaxed": 1.39}, "to_add_for_a_free_energy_eV": {"against": "0.2 bar of O₂", "100 °C": 0.66, "250 °C": 0.9}}, {"charge": "−1", "starting_structures": "14", "it_is": "a superoxide ion", "bonds": ["O–O at 1.350 Å"], "its_anions": [{"atom": "O", "its_metals_(and_how_many_O_each_has)": "In at 2.30 Å (5 O), In at 2.43 Å (5 O)", "Bader_charge_e": -0.54, "spin": 0.28}, {"atom": "O", "its_metals_(and_how_many_O_each_has)": "In at 2.40 Å (6 O)", "Bader_charge_e": -0.32, "spin": 0.56}], "from_the_chosen_site_Å": 2.53, "film's_change": {"furthest_move": "O by 0.60 Å", "move_over_0.5_Å": "1 O"}, "atoms_within_3.5_Å_xyz": "O -0.16 0.65 -0.07; O 0.16 -0.65 0.07; O 1.68 -0.34 1.93; In 0.22 1.22 2.26; In 0.52 1.54 -2.09; In 1.78 -1.26 -1.58; O -0.61 -1.91 -1.85; O 2.42 0.81 -1.18; O -1.66 0.44 2.34; O -1.69 1.30 -2.33; O -3.05 -0.85 0.07; In -2.01 -1.57 1.89; In -2.35 -0.64 -2.05; In 3.03 0.82 0.85; O 0.86 -0.22 -3.23; O 1.88 2.35 1.62; O 0.08 3.30 -1.03", "its_own_atoms'_wavenumbers_cm⁻¹": [1052, 401, 299, 245, 197, 165], "highest_filled_Kohn–Sham_level,_where_it's_over_the_valence_edge_and_lies_at_the_defect,_from_the_conduction_edge_eV": {"r²SCAN": -0.44, "HSE06": -1.55, "DD-PBE0": -2.18, "HISS": -2.63, "HSE06, relaxed": -1.36}, "formation_energy_eV": {"r²SCAN": 0.63, "HSE06": 1.0, "DD-PBE0": 0.71, "HISS": 0.47, "HSE06, relaxed": 0.94}, "of_which_the_images'_correction_in_r²SCAN_eV": 0.06, "to_add_for_a_free_energy_eV": {"against": "0.2 bar of O₂", "100 °C": 0.7}}, {"charge": "−2", "starting_structures": "49", "it_is": "a peroxide ion", "bonds": ["O–O at 1.528 Å"], "its_anions": [{"atom": "O", "its_metals_(and_how_many_O_each_has)": "In at 2.27 Å (5 O), In at 2.33 Å (4 O), In at 2.49 Å (5 O)", "Bader_charge_e": -0.75}, {"atom": "O", "its_metals_(and_how_many_O_each_has)": "In at 2.21 Å (5 O), In at 2.22 Å (4 O)", "Bader_charge_e": -0.76}], "from_the_chosen_site_Å": 1.68, "film's_change": {"furthest_move": "O by 1.61 Å", "move_over_0.5_Å": "9 O and 3 In", "bonds_broken": "7 In–O", "bonds_made": "10 In–O"}, "atoms_within_3.5_Å_xyz": "O 0.14 0.70 0.27; O -0.14 -0.70 -0.27; In 1.60 -0.92 1.09; In -2.30 -0.87 0.13; In -0.56 1.26 -2.06; O -2.38 0.79 -1.19; In -0.40 1.44 2.35; O -2.12 0.10 2.08; O 1.54 1.43 -2.21; O 3.02 0.42 0.50; O 0.56 -2.44 1.89; In 2.36 2.24 -0.31; O 1.10 2.73 1.42; O 1.52 0.33 2.97; O -1.71 -2.72 -1.00; O -0.20 -0.60 -3.37; O -0.85 3.14 -1.18", "its_own_atoms'_wavenumbers_cm⁻¹": [799, 420, 359, 288, 243, 205], "highest_filled_Kohn–Sham_level,_where_it's_over_the_valence_edge_and_lies_at_the_defect,_from_the_conduction_edge_eV": {"HSE06, relaxed": -1.65}, "formation_energy_eV": {"r²SCAN": 0.45, "HSE06": 1.03, "DD-PBE0": 0.45, "HISS": 0.35, "HSE06, relaxed": 0.91}, "of_which_the_images'_correction_in_r²SCAN_eV": 0.19, "to_add_for_a_free_energy_eV": {"against": "0.2 bar of O₂"}}], "between_the_charges'_forms_in_r²SCAN_Å": {"0 and −1": 0.4, "0 and −2": 2.7, "−1 and −2": 2.6}, "levels_from_the_conduction_edge_eV": {"(0/−2)": {"r²SCAN": -0.23, "HSE06": -0.2, "DD-PBE0": -0.49, "HISS": -0.52, "HSE06, relaxed": -0.24}, "(0/−1)": {"r²SCAN": -0.28, "HSE06": -0.43, "DD-PBE0": -0.71, "HISS": -0.92, "HSE06, relaxed": -0.44}, "(−1/−2)": {"r²SCAN": -0.18, "HSE06": 0.03, "DD-PBE0": -0.26, "HISS": -0.12, "HSE06, relaxed": -0.03}}, "correlation_energy_U,_the_second_electron's_level_less_the_first's_eV": {"r²SCAN": 0.1, "HSE06": 0.46, "DD-PBE0": 0.45, "HISS": 0.8, "HSE06, relaxed": 0.41}, "stablest_of_these_charges_at_the_conduction_edge,_before_any_hop": {"r²SCAN": "−2", "HSE06": "−1", "DD-PBE0": "−2", "HISS": "−2", "HSE06, relaxed": "−2"}, "those_methods_agree_on_it": false, "note_on_the_runs": "A run of rough relaxations has up to four, with the time of all and the steps of the longest.", "run_times": ["rough r²SCAN relaxations of a search, in our DFT code, 8 runs (180 to 182 atoms): 66 to 1,918 s each on 8 vCPUs (AMD EPYC, Intel Xeon).", "rough r²SCAN relaxations of a search, in our DFT code, 32 runs (180 to 182 atoms): 88 to 1,783 s each on 4 vCPUs (AMD EPYC, Intel Xeon).", "relaxations with a learned potential, and not DFT, 2 runs (182 atoms): 6 to 9 s each on one shared H100.", "r²SCAN relaxation and single point, in our DFT code (182 atoms): 584 s on 16 vCPUs (AMD EPYC).", "single points in HSE06, DD-PBE0, HISS, with the search for lower states, in our DFT code, 3 runs (182 atoms): 43 to 297 s each on one H100.", "HSE06 relaxation and single point, in our DFT code, 3 runs (182 atoms): 36 to 115 s each on one H100.", "r²SCAN force constants by finite differences, in our DFT code, 4 runs (180 to 182 atoms): 368 to 2,036 s each on 8 vCPUs (AMD EPYC, Intel Xeon).", "r²SCAN relaxation and single point, in our DFT code, 2 runs (182 atoms): 908 to 923 s each on 8 vCPUs (Intel Xeon).", "the molecule O₂ in each method, in our DFT code (2 atoms): 53 s on one H200.", "r²SCAN relaxation and single point, in our DFT code (180 atoms): 14 s on one H200.", "single points in HSE06, DD-PBE0, HISS, with the search for lower states, in our DFT code (180 atoms): 48 s on one H200.", "HSE06 relaxation and single point, in our DFT code (180 atoms): 25 s on one H200.", "single points in r²SCAN, HSE06, DD-PBE0, HISS, with the search for lower states, in our DFT code (180 atoms): 130 s on one H200.", "single points in HSE06, with the search for lower states, in our DFT code (180 atoms): 45 s on one H200."]}